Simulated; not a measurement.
{"formula": "SrZn2O3", "space_group": "Immm", "property": "infrared spectrum", "method": {"name": "r²SCAN, from the harmonic vibrations at Γ and the Born charges", "program": "dft", "known_error": "In our tests of r²SCAN on 200 measured infrared and Raman lines of 41 crystals, half of the frequencies were within 1.6% and nine in ten within 7%, soft ones worst, but no intensity was compared with a measurement."}, "notes": ["By symmetry, the optical modes are 2Ag + 2B2g + 2B3g, seen in Raman spectra alone; and 3B1u + 3B2u + 3B3u, seen in infrared spectra alone.", "Only a few kinds of bond are examined in naming a mode's motion, so it may also stretch others.", "The lines are at their harmonic, transverse frequencies. Stability away from Γ wasn't calculated. Intensities are areas, averaged over directions and for a mole of the formula as it's written. A relative one has the largest as 100, and is null where symmetry forbids the line. Brackets give the direction of the field that is absorbed. Only the main shares of the kinetic energy are given.", "The remaining notes are on the crystal's structure and ground state.", "The gap of an oxide of Zn, Cd, In or tetravalent Sn in r²SCAN is often half the real one."], "caution": "Some of these results are doubtful; see the notes after them.", "structure": {"cell": {"a": 3.322, "b": 4.261, "c": 10.433}, "sites": [["Sr", "2a", 0, 0, 0], ["Zn", "4i", 0, 0, 0.3119], ["O", "2c", 0.5, 0.5, 0], ["O", "4j", 0.5, 0, 0.1986]], "relaxed_in": "r²SCAN", "starting_structure": "a calculated one from the Open Quantum Materials Database"}, "values": {"infrared_active_lines": 9, "strongest_line_cm-1": 188, "its_intensity_km_per_mol": 942, "total_intensity_km_per_mol": 3576, "highest_polar_longitudinal_frequency_cm-1": 647, "lines": [{"frequency_cm-1": 96, "symmetry": "B3u (∥ a)", "relative_intensity": 0, "raman_active": false, "kinetic_energy": "Sr 45%, Zn 32%, O 23%"}, {"frequency_cm-1": 124, "symmetry": "B2u (∥ b)", "relative_intensity": 17, "raman_active": false, "kinetic_energy": "Sr 67%, Zn 20%"}, {"frequency_cm-1": 124, "symmetry": "B3u (∥ a)", "relative_intensity": 25, "raman_active": false, "kinetic_energy": "O 77%, Sr 22%"}, {"frequency_cm-1": 156, "symmetry": "B2g", "relative_intensity": null, "raman_active": true, "kinetic_energy": "Zn 96%"}, {"frequency_cm-1": 171, "symmetry": "B1u (∥ c)", "relative_intensity": 18, "raman_active": false, "kinetic_energy": "Sr 66%, Zn 20%"}, {"frequency_cm-1": 184, "symmetry": "B3g", "relative_intensity": null, "raman_active": true, "kinetic_energy": "Zn 99%"}, {"frequency_cm-1": 188, "symmetry": "B2u (∥ b)", "relative_intensity": 100, "raman_active": false, "kinetic_energy": "O 71%, Zn 28%"}, {"frequency_cm-1": 252, "symmetry": "Ag", "relative_intensity": null, "raman_active": true, "kinetic_energy": "Zn 98%"}, {"frequency_cm-1": 316, "symmetry": "B3u (∥ a)", "relative_intensity": 90, "raman_active": false, "kinetic_energy": "O 82%, Zn 18%", "motion": "stretches Zn–O"}, {"frequency_cm-1": 325, "symmetry": "B2u (∥ b)", "relative_intensity": 20, "raman_active": false, "kinetic_energy": "O 97%", "motion": "stretches Zn–O"}, {"frequency_cm-1": 348, "symmetry": "B1u (∥ c)", "relative_intensity": 85, "raman_active": false, "kinetic_energy": "O 71%, Zn 28%", "motion": "stretches Zn–O"}, {"frequency_cm-1": 383, "symmetry": "Ag", "relative_intensity": null, "raman_active": true, "kinetic_energy": "O 98%"}, {"frequency_cm-1": 420, "symmetry": "B2g", "relative_intensity": null, "raman_active": true, "kinetic_energy": "O 96%", "motion": "stretches Zn–O"}, {"frequency_cm-1": 473, "symmetry": "B3g", "relative_intensity": null, "raman_active": true, "kinetic_energy": "O 99%", "motion": "stretches Zn–O"}, {"frequency_cm-1": 585, "symmetry": "B1u (∥ c)", "relative_intensity": 25, "raman_active": false, "kinetic_energy": "O 97%", "motion": "stretches Zn–O"}]}, "ground_state": {"method": "r²SCAN", "program": "dft", "energy_above_hull_meV_per_atom": 33, "magnetic_order": "none"}, "notes_on_the_results": {"notes": ["The second strongest line, at 316 cm⁻¹, is 90% as strong as the strongest, so a small error could make them change places.", "The Born charges, as means over directions and each element's atoms, are 2.60 for Sr, 2.15 for Zn and −2.30 for O. A line's dipole needn't follow from the mean Born charges, since their principal values run from −2.75 to −1.78 for O."]}, "run_times": {"this_property": ["r²SCAN DFPT Γ-point phonons, permittivity and Born charges with their ground state (6 atoms, 200 k-points, further k-points of its own for the field's response): 13 s on 16 vCPUs (AMD EPYC)."]}}